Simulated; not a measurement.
{"formula": "KLaTiO4", "space_group": "P4/nmm", "property": "surface energy and band edges", "of": {"face": "(0 0 1)", "termination": "K, with O at 0.26 Å beneath it as cut"}, "method": {"name": "r²SCAN on a slab, with HSE06 for the band edges that are marked so", "program": "dft", "known_error": "In our tests on ten faces, ionisation energies were on average 0.4 eV off in HSE06 and 0.8 in r²SCAN, and up to 1.1 and 1.7 too low (MgO), and seven faces' affinities 0.3 and 0.4 eV off on average, and up to 0.9 and 1.2; the surface energy is untested."}, "notes": ["The cut breaks 13.6 K–O (2.77 Å) bonds per nm², for the two new faces together.", "The slab is bare and stoichiometric. A learned potential (PET-OMat) chose its cut and starting positions, from which r²SCAN relaxed it, with its middle held. A reconstruction may have been missed.", "The remaining notes are on the crystal's structure and ground state.", "The gap in r²SCAN is typically 20 to 30% too narrow, by our tests."], "structure": {"origin_choice": 2, "cell": {"a": 3.834, "c": 13.51}, "sites": [["K", "2c", 0.25, 0.25, 0.0928], ["La", "2c", 0.25, 0.25, 0.3947], ["Ti", "2c", 0.25, 0.25, 0.7592], ["O", "2c", 0.25, 0.25, 0.5688], ["O", "2c", 0.25, 0.25, 0.888], ["O", "4f", 0.75, 0.25, 0.2718]], "relaxed_in": "r²SCAN", "starting_structure": "a measured one from the Crystallography Open Database", "slab": {"atoms": 28, "thickness_A": 27.0, "surface_cell": {"a": 3.83, "b": 3.83, "gamma": 90.0}}}, "values": {"surface_energy_J_per_m2": 0.21, "ionisation_energy_eV": 3.96, "electron_affinity_eV": 1.06, "ionisation_energy_hse06_eV": 4.71, "electron_affinity_hse06_eV": 0.59, "gap_at_face_eV": 2.9, "tensile_surface_stress_averaged_over_directions_N_per_m": 0.4, "outer_atoms_move_out_from_slab_middle_A": {"K": -0.01}}, "ground_state": {"method": "r²SCAN", "program": "dft", "energy_above_hull_meV_per_atom": 0, "magnetic_order": "none"}, "run_times": {"this_property": ["The learned potential PET-OMat, first guess at the structure, which DFT may not use (14 atoms): 8 s on 4 vCPUs (AMD EPYC).", "The learned potential PET-OMat, screening and relaxations of candidate slabs (at most 128 atoms, 12 faces): 6.6 min on 16 vCPUs (AMD EPYC).", "r²SCAN relaxation in a fixed cell (14 atoms, 25 k-points, cell with vacuum, 4 steps): 18 s on 4 vCPUs (Intel Xeon).", "r²SCAN relaxation in a fixed cell (28 atoms, 25 k-points, cell with vacuum, 2 steps): 9 s on 16 vCPUs (Intel Xeon).", "r²SCAN single point, 4 runs: from 10 s (14 atoms, 16 k-points, cell with vacuum) to 55 s (28 atoms, 36 k-points, cell with vacuum) on 4 vCPUs (Intel Xeon), summing to 99 s.", "r²SCAN single point with band energies (28 atoms, 36 k-points, bands at 23 k-points, cell with vacuum): 15 s on 16 vCPUs (Intel Xeon).", "r²SCAN single point with band energies, 2 runs (14 atoms, bands at 1 k-point): 8 s (50 k-points) and 8 s (36 k-points) on 4 vCPUs (Intel Xeon).", "HSE06 single point with band energies (14 atoms, 50 k-points, bands at 2 k-points): 17 s on 16 vCPUs (Intel Xeon).", "HSE06 single point (14 atoms, 16 k-points, cell with vacuum): 13 s on 16 vCPUs (Intel Xeon).", "Together these used 2.2 vCPU-hours."]}}